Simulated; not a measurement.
{"formula": "TlBF4", "space_group": "Pnma", "property": "Seebeck coefficient against doping and temperature", "of": {"carriers": "electrons"}, "method": {"name": "Boltzmann equation at a constant relaxation time, on HSE06's bands with spin–orbit coupling, as our own script fitted them to its levels and r²SCAN's", "program": "The DFT code and BoltzTraP2 26.3.1", "known_error": "In our only tests with gaps over 1 eV in r²SCAN, on three oxides and TiCoSb, whose gaps reach 2.2 eV, it fell short of all 14 measured coefficients, typically by a third. Our checks add no k-points between the lines that a note describes, so a value can occasionally be off by several times what they show, above all where many bands cross near an edge, as in a supercell."}, "notes": ["Each mass is that of one parabolic band with as many electrons and the same conductivity or Seebeck coefficient.", "The values without an axis are for grains of all orientations side by side.", "While one sign of carrier conducts, the coefficient depends on how the relaxation time changes with energy, and not on its length. The second set of values has scattering in proportion to the density of states, which in doped crystals missed measurements by more, nearly always falling short, and sometimes had the wrong sign.", "The highest power factor is sought among the dopings of 10¹⁷ to 10²¹ per cm³ that give the coefficient the carriers' own sign, and leave the Fermi level within 0.5 eV of the gap.", "Doping only moves the Fermi level in the static crystal's bands, which is crude at 10²¹ per cm³. Phonon drag and polarons are left out, and whether the crystal can be so doped or so heated isn't calculated.", "The remaining notes are on the crystal's structure and ground state.", "Without spin–orbit coupling, the gap in r²SCAN of a halide of Tl or Pb is typically about 10% too narrow.", "With spin–orbit coupling a gap in r²SCAN is usually too narrow, so it needn't be nearer the real one than the gap without."], "structure": {"cell": {"a": 9.136, "b": 5.56, "c": 7.265}, "sites": [["Tl", "4c", 0.1839, 0.25, 0.1653], ["B", "4c", 0.0655, 0.25, 0.6914], ["F", "4c", 0.1807, 0.25, 0.5641], ["F", "4c", 0.4305, 0.25, 0.8968], ["F", "8d", 0.0778, 0.0444, 0.8044]], "relaxed_in": "r²SCAN", "starting_structure": "a measured one from the Crystallography Open Database"}, "values": {"net_doping_per_cm3": [1e+18, 1e+19, 1e+20, 1e+21], "seebeck_coefficient_microvolt_per_K": {"300 K": [-543, -346, -163, -57], "600 K": [-642, -444, -252, -97], "900 K": [-699, -500, -305, -128]}, "seebeck_coefficient_with_scattering_by_density_of_states_microvolt_per_K": {"300 K": [-493, -297, -119, -4], "600 K": [-578, -380, -188, -27], "900 K": [-629, -431, -235, -57]}, "seebeck_coefficient_by_axis_microvolt_per_K": {"a": {"300 K": [-543, -346, -163, -60], "600 K": [-643, -445, -254, -100], "900 K": [-701, -503, -308, -131]}, "b": {"300 K": [-542, -346, -163, -56], "600 K": [-639, -442, -249, -91], "900 K": [-694, -496, -300, -120]}, "c": {"300 K": [-544, -347, -164, -56], "600 K": [-643, -445, -253, -101], "900 K": [-702, -504, -309, -133]}}, "conductivity_over_relaxation_time_1e18_per_ohm_m_s": {"300 K": [0.03, 0.3, 2.9, 24], "600 K": [0.027, 0.27, 2.6, 21], "900 K": [0.022, 0.22, 2.2, 18]}, "conductivity_over_relaxation_time_by_axis_1e18_per_ohm_m_s": {"a": {"300 K": [0.023, 0.23, 2.3, 19], "600 K": [0.021, 0.21, 2.1, 17], "900 K": [0.018, 0.18, 1.7, 14]}, "b": {"300 K": [0.034, 0.34, 3.3, 28], "600 K": [0.031, 0.31, 3.0, 24], "900 K": [0.025, 0.25, 2.4, 19]}, "c": {"300 K": [0.032, 0.32, 3.1, 26], "600 K": [0.029, 0.29, 2.8, 23], "900 K": [0.024, 0.24, 2.4, 19]}}, "fermi_level_above_the_conduction_band_bottom_eV": {"300 K": [-0.1, -0.04, 0.04, 0.21], "600 K": [-0.25, -0.13, -0.01, 0.18], "900 K": [-0.44, -0.26, -0.08, 0.15]}, "conductivity_mass_in_electron_masses": {"300 K": [0.95, 0.95, 0.97, 1.2], "600 K": [1.0, 1.1, 1.1, 1.3], "900 K": [1.3, 1.3, 1.3, 1.6]}, "seebeck_mass_in_electron_masses": {"300 K": [1.5, 1.5, 1.5, 1.9], "600 K": [1.6, 1.6, 1.6, 1.7], "900 K": [1.6, 1.6, 1.6, 1.6]}, "highest_power_factor_over_relaxation_time_1e10_W_per_m_K2_s": {"300 K": null, "600 K": 22, "900 K": 31}, "doping_at_that_power_factor_per_cm3": {"300 K": null, "600 K": 5e+20, "900 K": 6e+20}, "seebeck_coefficient_at_that_power_factor_microvolt_per_K": {"300 K": null, "600 K": -139, "900 K": -169}, "gap_of_these_bands_eV": 6.58}, "ground_state": {"method": "r²SCAN", "program": "dft", "energy_above_hull_meV_per_atom": 0, "magnetic_order": "none"}, "notes_on_the_results": {"notes": ["The bands are r²SCAN's, corrected by a fit to HSE06's own levels at 36 k-points. Near the edges the fit misses a point that is left out of it by about 3 meV, on average.", "The bands have a gap of 6.58 eV, against a gap of 5.81 eV in r²SCAN with spin–orbit coupling.", "Within 0.3 eV of their bottom, the conduction bands have minima at the zone-boundary point k = (0, 0.5, 0.5) (one valley, shared by 2 bands) and at a point near k = (0, 0, 0.27) (2 valleys, 0.19 eV higher). Here k is in the reciprocal axes of the conventional cell. Valleys with a barrier of under 15 meV between them count as one. Where two bands cross, the interpolation can make the crossing look like a valley.", "The sums count the calculated bands' states within 1.2 eV of the band edges, with BoltzTraP2's limit on the Fermi function's argument (fd._FD_XMAX) set to 60. For the second set, our script finds the mean squared velocity at each energy in bins of 0.005 meV, on up to eight randomly shifted k-meshes.", "BoltzTraP2 interpolated the bands from 603 k-points that symmetry leaves distinct, and misses further points near the edges by about 2 meV. The crystal's lattice planes lie up to 9.1 Å apart, so each k-point near a band edge was put on a line of 16 across the zone, at right angles to those planes. As a check, the sums were repeated with lines of half as many, and with a Fourier series that is smoother from one line to the next, each time with other random shifts. That changes the given tables of Seebeck coefficients and conductivities by 3% or less, with a coefficient's size taken as at least 86 μV/K and at most 500. Any that it changes by over 5%, or doesn't give, is null, as is an axis's coefficient wherever its conductivity is. So is any mass or power factor that rests on one, or itself changes by over 10%, or whose best doping isn't settled."]}, "run_times": {"this_property": ["r²SCAN+SOC single point with band energies, 7 runs (24 atoms, 24 k-points): from 12 s (bands at 6 k-points) to 47 s (bands at 67 k-points) on 16 vCPUs (Intel Xeon), summing to 3.1 min.", "Gaussian-process model of a hybrid's correction to the bands, 3 runs: 2 s each on 4 vCPUs (AMD EPYC), summing to 6 s.", "HSE06+SOC single point with band energies, 3 runs (24 atoms, 12 k-points, light settings): from 40 s (bands at 9 k-points) to 2.7 min (bands at 12 k-points) on 32 vCPUs, summing to 4.9 min.", "r²SCAN+SOC single point with band energies, 6 runs (24 atoms, 24 k-points, bands at 78 k-points): 44 s to 2.2 min each on 16 vCPUs (Intel Xeon), summing to 7.2 min.", "BoltzTraP2, band interpolation and Boltzmann transport, 3 runs (24 atoms, 8 bands): from 15 s (331 irreducible k-points) to 19 s (603 irreducible k-points) on 4 vCPUs (AMD EPYC), summing to 49 s.", "BoltzTraP2, band interpolation and search for valleys (24 atoms, 8 bands, 141 irreducible k-points): 3 s on 4 vCPUs (AMD EPYC).", "Together these used 5.4 vCPU-hours."]}}